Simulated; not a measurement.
{"formula": "CsF", "space_group": "Fm-3m", "property": "a structure, formation energy and energy above competing phases from up to four learned potentials", "method": {"name": "a look by learned potentials, starting from the crystal as relaxed in r²SCAN", "program": "UPET 0.3.1; MACE 0.3.16; ASE 3.30", "run_in": "the learned potential PET-MAD", "as_run": ["Learned potentials relaxed the crystal again, with its symmetry kept, so the structure and all values here come from their relaxations and not from DFT's. They give no moments and no gap. This is PET-MAD's structure."], "in_general": "Up to four learned potentials, and not DFT, relax the crystal, its elements and its likeliest competing phases: PET-MAD 1.6 and PET-OMATPES, which learned r²SCAN, and PET-OMat and MACE-MPA-0, which learned PBE. The first that suits it gives the values. None has dispersion or tells magnetic orders apart. For nine in ten dense, nonmagnetic crystals, volume was within 1% of r²SCAN's, and energy above competing phases within 25 meV per atom. ASE relaxes each structure, and our own scripts compare their energies. A gas is taken as a solid, with a fixed correction to r²SCAN's gas in the potentials that learned that functional."}, "notes": ["potential | learned from | space group | volume (Å³ per atom) | formation energy (eV per atom) | height above the lowest mixture (meV per atom)", "Fixed settings of the potentials' relaxations of a crystal and its competing phases, unless a run says otherwise: BFGS moves the atoms and the cell together, in steps of up to 0.15 Å, until the forces are under 0.003 eV/Å or ten energies in a row lie within 0.04 meV per atom. It stops after 300 steps, or fewer in a cell of over 20 atoms, and has then settled only if its energy moved by under 2 meV per atom in the last fifth of those steps."], "values": {"volume_in_a_learned_potential_at_its_own_relaxed_structure_in_Å³_per_atom": 27.24, "formation_energy_in_a_learned_potential_at_its_own_relaxed_structures_in_eV_per_atom": -2.873, "energy_above_competing_phases_in_a_learned_potential_at_its_own_relaxed_structures_in_meV_per_atom": -359}, "structure": {"cell": {"a": 6.012}, "sites": [["Cs", "4a", 0, 0, 0], ["F", "4b", 0.5, 0.5, 0.5]], "relaxed_in": "r²SCAN", "starting_structure": "a measured one from the Crystallography Open Database"}, "notes_on_the_results": {"notes": ["Learned potentials relaxed the crystal again, with its symmetry kept, so the structure and all values here come from their relaxations and not from DFT's. They give no moments and no gap. This is PET-MAD's structure.", "Relaxed CsF: space group Fm-3m, 2 atoms in the primitive cell, 27.24 Å³ per atom, 4.63 g/cm³", "{\"group\": \"Fm-3m\", \"cell\": {\"a\": 6.018}, \"sites\": [[\"Cs\", \"4a\", 0, 0, 0], [\"F\", \"4b\", 0.5, 0.5, 0.5]]}", "Neighbours: Cs has 6 F at 3.01 Å [CsF₆ octahedron]. F has 6 Cs at 3.01 Å.", "PET-MAD | r²SCAN | Fm-3m | 27.24 | −2.873 | −359", "PET-OMATPES | r²SCAN | Fm-3m | 27.17 | −2.865 | −341", "PET-OMat | PBE | Fm-3m | 28.61 | −2.642 | −319", "MACE-MPA-0 | PBE | Fm-3m | 28.24 | −2.616 | −296", "Each potential's energies are on its own scale. It relaxed the elements too, and the listed phases that were likeliest to compete: 2 compounds of other formulas. In PET-MAD the energy above these competing phases is −359 meV per atom, which is the height above the mixture.", "In each potential, the lowest mixture is 61% Cs₆F₅ (from Alexandria, space group C2/m) and 39% Cs₃F₄ (from Alexandria, space group I4/mmm), by atoms.", "Relaxing the crystal took 2 steps in PET-MAD, 2 steps in PET-OMATPES (from PET-MAD's result), 3 steps in PET-OMat and 2 steps in MACE-MPA-0."]}, "run_times": {"this_calculation": ["The learned potentials MACE-MPA-0, PET-MAD, PET-OMat and PET-OMATPES, relaxation in each, 7 runs: from 16 s (2 atoms) to 45 s (7 atoms) on 4 vCPUs, summing to 3.1 min."]}}